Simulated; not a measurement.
{"step": "CHCHCH* → CHCCH* + H*", "face": "hexagonal MoSi₂(10-11)", "about": "Part of a network of reactions for the thermal atomic layer deposition of MoSi2 on itself. The slab was cut from the crystal at rev-vdW-DF2's lattice (a = 4.612, c = 6.600 Å), and is 6.8 Å thick, with its lowest 45% of atoms held and Si outermost. In rev-vdW-DF2 it had the lowest surface energy, by only 0.7%, of 24 endings of 6 low-index faces that aren't polar, each in its smallest cell, at chemical potentials midway between those of the film's equilibria with its two neighbouring solids. In rev-vdW-DF2's tests of this slab with Cl, CO and an adatom, a finer k-mesh than the energies' moved an energy of adsorption by up to 0.02 eV (1.5%), a wider cell (where the site was the same) by 0.02 eV (1.3%), and more held layers by 0.03 eV (2.0%), where the percentages are of those energies' mean size. The solid MoSi2 of a cycle's reactions is the usual form, against which this one's static energy is +0.028 eV an atom in rev-vdW-DF2. The film is taken to be this form of the crystal, though it may grow in another, or be amorphous.", "method": "Plane-wave PAW DFT in our DFT code. rev-vdW-DF2 made the structures and vibrations, from starts that learned potentials proposed, and r²SCAN+rVV10, optB88-vdW and RPBE are single points on those structures. optB88-vdW is close kin to rev-vdW-DF2, so their agreement shows little, and RPBE has no dispersion, so it binds large fragments too weakly. A star marks what is adsorbed. Each fragment is alone in its cell on a clean face, where a film that grows is crowded and rough. Energies are electronic, with no zero-point energy unless they say so. The slab is Mo18Si42, with its lowest 27 atoms held, in a cell of 1.07 nm² by 22.5 Å, with a dipole correction. Its k-mesh is 2×2 shifted for structures and 3×3 for energies, which are extrapolated from a Gaussian smearing of 0.2 eV. Each energy had a search for lower electronic states. rev-vdW-DF2's also tested for a magnet, and the other methods have spin only where it found one. Wavenumbers are with the slab held still, so by the reduced mass the stretch of a bond to one of its atoms is too low, by up to about half where that atom is much the lighter. Reactants and products are each at their lowest found, and apart, from runs that aren't among those timed here. Atoms count as bonded within 1.22 times the sum of their covalent radii plus 0.1 Å, and hollows of different stacking aren't told apart.", "search": "The learned potential PET-MAD began 18 scans and 40 guesses with the bonds half made, and refined the lowest, which it also tried at 24 other places. Another learned potential climbed from 32 copies of the lowest tops. DFT tried 2 of the lowest paths, and a lower one may exist. Moves between sites and conformers are taken to be faster than the step. One calculator jumped between all these structures, which is the likely cause of any warning on its trajectory's energy.", "known_errors": ["Against 15 barriers of small molecules on Ru, Rh, Ir and NiAl, derived from measurements (three are those of functionals that match molecular beams, one of them RPBE), the mean absolute error was 0.41 eV (46% of the mean size) in rev-vdW-DF2, 0.50 (55%) in r²SCAN+rVV10, 0.35 (39%) in optB88-vdW and 0.16 (18%) in RPBE. On average rev-vdW-DF2 put the 7 from the gas 0.56 eV (77%) too low, the 5 splittings on the surface 0.29 eV (31%) too low and the 3 recombinations 0.28 eV (22%) too high. In rev-vdW-DF2, 29 differences between them of over 0.2 eV (0.87 on average) were 58% off, and 86% had the right sign. So rev-vdW-DF2 missed our pass mark (0.2 eV and 25%, with differences under 50% off and 85% right in sign). RPBE met it. Trends between faces are barely tested. No measured case had a halogen, a precursor or a large ligand, or was on Mo or a silicide.", "A random 162 steps were searched again on PET-MAD alone, about three times as hard and from another seed. In rev-vdW-DF2 its top was over 0.1 eV lower (about 14% of a typical barrier) in 24, and that much higher in 11. Only 10 of the lower ones were converged saddles that lead to the products, and those were at most 0.5 eV lower.", "As a test of the program alone, VASP made r²SCAN+rVV10 single points on the same structures for 1099 steps of smaller fragments without spin. Its barriers differed from our DFT code's by a mean 0.004 eV (0.6% of their mean size), and by at most 0.03."], "outcome": "The top is a saddle that was converged on DFT's forces, with a negative curvature along its mode. DFT relaxations from its two sides gave the structures before and after it. Those could stop at 0.05 eV/Å, so either may be a shelf and no true minimum.", "top_above_the_reactants_eV": {"rev-vdW-DF2": 1.26, "r²SCAN+rVV10": 1.24, "optB88-vdW": 1.41, "RPBE": 1.16, "range": "0.25 eV, 20% of their mean size (0.17 eV without RPBE)"}, "reaction_energy_eV": {"rev-vdW-DF2": 0.21, "r²SCAN+rVV10": 0.12, "optB88-vdW": 0.3, "RPBE": 0.13, "range": "0.18 eV, 95% of their mean size (0.18 eV without RPBE)", "signs": "agree"}, "rates": {"about": "By transition-state theory, at kT/h over the highest in free energy of the top and the two sides, with no tunnelling, diffusion or count of equivalent paths. Where two fragments meet, a constant is per site, and is to be multiplied by both coverages. The adsorbate's atoms vibrate harmonically on a rigid slab, with imaginary modes and those under 50 cm⁻¹ raised to that, which understates the entropy of what is loosely bound.", "°C": [200, 300, 400], "forward": {"rev-vdW-DF2_zero_point_change_to_the_top_eV": -0.22, "rev-vdW-DF2_prefactor_over_the_top_at_300_°C_per_s": "7.6e+12", "log10_rate_constant_per_s": {"rev-vdW-DF2": [1.7, 3.8, 5.2], "r²SCAN+rVV10": [1.9, 3.9, 5.3], "optB88-vdW": [0.1, 2.4, 4.0], "RPBE": [2.8, 4.7, 6.0], "range": [2.7, 2.3, 2.0], "range_without_RPBE": [1.8, 1.5, 1.3]}}, "backward": {"rev-vdW-DF2_zero_point_change_to_the_top_eV": -0.07, "rev-vdW-DF2_prefactor_over_the_top_at_300_°C_per_s": "1.2e+13", "log10_rate_constant_per_s": {"rev-vdW-DF2": [2.6, 4.5, 5.8], "r²SCAN+rVV10": [1.8, 3.8, 5.2], "optB88-vdW": [1.9, 3.9, 5.3], "RPBE": [2.9, 4.7, 6.0], "range": [1.1, 0.9, 0.8], "range_without_RPBE": [0.8, 0.7, 0.6]}}}, "in_rev-vdW-DF2": {"apart": {"CHCHCH*": "C to 1 Mo and 1 Si (×2)", "CHCCH*": "C to 2 Si; C to 1 Mo and 1 Si (×2)", "H*": "H to 1 Mo and 1 Si"}, "along_the_path": {"before": {"eV_against_the_top_on_the_structures_mesh": -0.48, "parting_C3–H4_Å": 1.13, "bonded": "C to 1 Mo and 1 Si (×2); C to 2 Si"}, "top": {"eV_against_the_top_on_the_structures_mesh": 0.0, "parting_C3–H4_Å": 1.62, "bonded": "C to 1 Mo and 1 Si (×2); H to 1 Si; C to 2 Si"}, "after": {"eV_against_the_top_on_the_structures_mesh": -0.89, "parting_C3–H4_Å": 3.27, "bonded": "C to 1 Mo and 1 Si (×2); H to 1 Si; C to 2 Si"}}, "at_the_top": {"bonds_to_the_slab_Å": {"C1–Si(s)": [1.9], "C1–Mo(s)": [2.27], "C3–Si(s)": [2.04], "C3–Mo(s)": [2.29], "H4–Si(s)": [1.74], "C5–Si(s)": [1.95, 1.98]}, "own_bonds_Å": {"C1–H2": 1.09, "C1–C3": 1.43, "C3–C5": 1.49, "C5–H6": 1.1}, "bader_charge_e": -2.76, "bader_charges_e": {"C1": -0.85, "H2": 0.06, "C3": -0.63, "H4": -0.27, "C5": -1.13, "H6": 0.05}, "work_function_eV": {"clean": 5.07, "with_it": 4.53}, "d_band_centre_of_the_bonded_atoms_when_clean_eV": -0.1, "largest_move_of_a_slab_atom_Å": 0.31, "wavenumbers_cm-1": "927i 293 367 402 433 444 573 645 737 767 814 916 1048 1112 1148 1245 3008 3042", "structure_Å": "C1 0.00 0.00 0.85; H2 0.54 -0.35 1.73; C3 -0.07 1.40 0.56; H4 -1.68 1.58 0.56; C5 0.61 2.60 1.11; H6 0.64 2.73 2.20; Mo(s) 1.00 0.34 -1.17; Si(s) -1.36 -1.07 0.06; Si(s) -0.93 2.00 -1.19; Si(s) -3.05 0.66 0.02; Si(s) 0.20 4.14 -0.02; Si(s) 2.22 2.38 -0.02"}}, "run_times": ["a search for a fragment's poses with the learned potential PET-MAD (66 atoms): 725 s on 16 vCPUs (Intel Xeon).", "a search for a step's saddles with the learned potential PET-MAD (66 atoms): 685 s on 16 vCPUs (AMD EPYC).", "rev-vdW-DF2 search for a saddle and its ends in our DFT code, with the learned potential PET-MAD choosing the steps (66 atoms): 812 s on 16 vCPUs (Intel Xeon).", "rev-vdW-DF2 relaxation of a slab in our DFT code (60 atoms): 35 s on 16 vCPUs (Intel Xeon).", "rev-vdW-DF2 single point on a slab in our DFT code, with a search for lower electronic states, 3 runs (60 to 66 atoms): 17 to 202 s each on 16 vCPUs (AMD EPYC).", "r²SCAN+rVV10 single point on a slab in our DFT code, with a search for lower electronic states, 2 runs (60 to 66 atoms): 61 to 72 s each on 16 vCPUs (AMD EPYC).", "optB88-vdW single point on a slab in our DFT code, with a search for lower electronic states, 2 runs (60 to 66 atoms): 56 to 101 s each on 16 vCPUs (Intel Xeon).", "RPBE single point on a slab in our DFT code, with a search for lower electronic states, 2 runs (60 to 66 atoms): 20 to 34 s each on 16 vCPUs (AMD EPYC, Intel Xeon).", "searches for saddles and their ends with a learned potential, and not DFT (66 atoms): 24 s on one shared H100.", "rev-vdW-DF2 force constants of an adsorbate by finite differences in our DFT code (66 atoms): 2,740 s on 16 vCPUs (Intel Xeon)."]}